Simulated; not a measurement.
{"formula": "Sc(BH4)3", "space_group": "Fm-3c", "property": "refractive index and optical absorption", "method": {"name": "r²SCAN by independent particles, moved to HSE06's gap, without excitons, local fields, phonons or spin–orbit coupling", "program": "dft", "known_error": "In our tests on 54 crystals with direct gaps over 1.2 eV, it missed the refractive index measured below the gap by 3% on average, while Abbe numbers were about a quarter too high, and absorption near the edge was often only half the measured."}, "notes": ["The remaining notes are on the crystal's structure and ground state.", "The gap in r²SCAN is typically 20 to 30% too narrow, by our tests."], "values": {"refractive_index_at_long_wavelengths": 1.75, "electronic_permittivity": 3.06, "refractive_index_at_589_nm": 1.79, "abbe_number": 24, "onset_of_direct_absorption_at_1_per_μm_eV": 4.93, "onset_above_band_gap_eV": 0.0, "onset_of_direct_absorption_at_10_per_μm_eV": 5.1, "direct_absorption_at_589_nm_per_μm": 0, "efficiency_of_an_ideal_solar_cell_0.5_μm_thick_by_direct_absorption_percent": 0.0}, "structure": {"cell": {"a": 10.419}, "sites": [["Sc", "8b", 0, 0, 0], ["B", "24c", 0.25, 0, 0], ["H", "96i", 0, 0.0974, 0.1848]], "relaxed_in": "r²SCAN", "starting_structure": "a calculated one from the Alexandria database"}, "ground_state": {"method": "r²SCAN", "program": "dft", "energy_above_hull_meV_per_atom": 0, "magnetic_order": "none"}, "notes_on_the_results": {"notes": ["Every transition is moved up by 0.96 eV, which makes the least direct gap 4.93 eV, as in HSE06. That is also its band gap.", "The transition across r²SCAN's least direct gap, at Γ, is allowed: its Kane energy 2|p|²/m is 1.53 eV, as a mean over polarisations. Several states lie at each end, and the Kane energy is summed over those at one end.", "Up to 12 eV, the mean ε₂, smoothed by 0.1 eV, has peaks of 6.6 at 6.2 eV, 1.9 at 8.6 eV and 4.6 at 11.1 eV.", "The onsets share the error of HSE06's gap. In our tests on crystals other than halides to which it gave 4 to 6 eV, HSE06 missed 14 measured band gaps by 0.4 eV on average, nearly always too narrow, and 28 edges of absorption by as much, either way."]}, "run_times": {"this_property": ["HSE06 single point with band energies (32 atoms, 16 k-points, bands at 2 k-points): 6 s on 16 vCPUs (AMD EPYC).", "r²SCAN single point with independent-particle optics (32 atoms, 4×4×4 k-mesh, 115 bands, k·p interpolation between the k-points): 52 s on 4 vCPUs (Intel Xeon).", "r²SCAN single point with independent-particle optics (32 atoms, 4×4×4 k-mesh, 1 k-point for the optics, 57 empty bands): 11 s on 4 vCPUs (Intel Xeon).", "Together these used 5.8 vCPU-minutes."]}}